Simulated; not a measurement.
{"formula": "KCuAuBr6", "space_group": "P1", "property": "magnetic ordering temperature, exchange couplings and magnons", "method": {"name": "r²SCAN+U+rVV10 (U = 3 eV on Cu) fit to collinear orders' energies, with a classical Monte Carlo", "program": "The DFT code and UppASD 6.0.2", "known_error": "Our tests had too few crystals with such spins to give its error."}, "notes": ["These values belong to the calculated collinear order, which may well not be the real one, and another order would have others.", "The couplings are from the energies of collinear orders, with the relaxed crystal held. 16 runs were made, in cells of up to 36 atoms. The k-meshes have 18 to 48 points.", "The Curie–Weiss temperature is much rougher than an ordering temperature, and can have the wrong sign where couplings compete.", "With the same couplings, quantum spins S would have mean-field and Curie–Weiss temperatures (S + 1)/S times as large as these classical ones.", "With a U the couplings and magnons may still be too strong. Classical spins order too low, which can hide that in the temperature.", "The values leave out spin–orbit coupling.", "The remaining notes are on the crystal's structure and ground state.", "In our tests on five chlorides and bromides, the gap in r²SCAN with a U was up to 1.5 eV too narrow.", "r²SCAN+U+rVV10 can choose the wrong magnetic order, or give one to a crystal that really has none.", "Where Cu is beyond divalent, the gap and the moments can be false: r²SCAN with a U gave both to LaCuO₃, whose films are paramagnetic metals (Wang et al., arXiv:2504.07369, 2025)."], "caution": "Some of these results are doubtful; see the notes after them.", "values": {"neel_temperature_K": null}, "structure": {"cell": {"a": 5.233, "b": 6.029, "c": 9.342, "alpha": 92.8, "beta": 91.77, "gamma": 106.66}, "sites": [["K", "1a", 0, 0, 0], ["Cu", "1a", 0.7701, 0.5227, 0.2967], ["Au", "1a", 0.43, 0.576, 0.6165], ["Br", "1a", 0.2095, 0.719, 0.2321], ["Br", "1a", 0.4193, 0.2636, 0.4328], ["Br", "1a", 0.4603, 0.8984, 0.7908], ["Br", "1a", 0.6243, 0.3391, 0.0682], ["Br", "1a", 0.8291, 0.8006, 0.4993], ["Br", "1a", 1.028, 0.3467, 0.7225]], "relaxed_in": "r²SCAN+U+rVV10 (U = 3 eV on Cu)", "starting_structure": "a calculated one from the Alexandria database"}, "ground_state": {"method": "r²SCAN+U+rVV10", "program": "dft", "energy_above_hull_meV_per_atom": 73, "magnetic_order": "antiferromagnetic", "kind_of_order_is_decided_in_this_method": false}, "notes_on_the_results": {"notes": ["The fit is too poor for any of the figures below to be given as a value. Such a misfit comes from couplings of more than two spins, from orbitals that are filled differently in different orders, or from longer couplings than could be fitted.", "They are fitted to E = −Σ J e·e over pairs of unit vectors, so a positive J favours parallel spins. There are 5 couplings, out to 9.3 Å, which take in those of longer bonds. Of the couplings, 3 are too small to tell from none, and taken as none. The fit misses the energies by 0.20 meV per spin, where those energies span 2.0 meV per spin. The spins are Cu 1.0 μB, by the orders' net moments.", "The chief couplings in meV, each with the first atom's number of such neighbours and how their spins lie: Cu–Cu −0.36 (2 at 5.23 Å, opposed), +0.49 (2 at 6.76 Å, parallel).", "All of one atom's couplings add up to: Cu +1.71 meV. In such a sum each counts as positive where it favours this order. In the model, parallel spins lie 0.73 meV per spin above this order, with the structure held.", "In the model this order is stable against every small turn, so no spiral, canting or other order lies lower.", "In a classical Monte Carlo (UppASD) it orders at 2.8 K, against 6.6 K in mean field. In one direction its order has next to no stiffness, since its layers or chains are hardly coupled or since couplings cancel, and a lone layer or chain of such spins never quite orders. So the Monte Carlo's figure is only an estimate: the temperature at which the order spreads across the finite sample that was simulated, or across one of its layers. Whether and where the real crystal orders would depend on its anisotropy and on quantum fluctuations, which are left out. The Curie–Weiss temperature is +0.98 K for these classical spins.", "Magnons, by UppASD's linear spin-wave theory without anisotropy: their band is 5.4 meV wide, and long waves travel at 1.9 km/s in the fastest direction. The long waves' speed in the slowest direction couldn't be settled.", "The remaining notes are on the crystal's structure and ground state.", "The crystal's relaxation moved far from the starting structure.", "Started from a learned potential's guess instead, DFT relaxes the crystal into another form, with space group P1 and 30.35 Å³ per atom, which is 21 meV per atom lower, and which the energy above the hull doesn't count.", "The magnetic order is undecided, since the lowest states are too close to rank with confidence.", "The gap depends on the order: in r²SCAN+U+rVV10 and on the same k-points, another state, with a net moment of 1.0 μB per formula unit, has a gap that is 0.10 eV narrower."]}, "run_times": {"this_property": ["r²SCAN+U+rVV10 single point, 16 runs (spin-polarised): from 26 s (18 atoms, 36 k-points) to 1.8 min (36 atoms, 24 k-points) on 16 vCPUs (Intel Xeon), summing to 12 min.", "UppASD, classical Heisenberg Monte Carlo temperature scan with the model's ground state and spin waves (2 spins and 4 couplings per cell, supercells of some thousands of spins): 43 s on 16 vCPUs (AMD EPYC).", "Together these used 3.5 vCPU-hours."]}}